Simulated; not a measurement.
{"formula": "Rb2CdPd3F12", "space_group": "C2/m", "property": "altermagnetism and spin splitting", "method": {"name": "r²SCAN", "program": "dft", "known_error": "Its classing of a given order agreed with a second analysis for all 137 antiferromagnets in our tests, so it is as sure as the calculated order and structure."}, "notes": ["These values belong to the calculated collinear order, which may well not be the real one, and another order would have others.", "The remaining notes are on the crystal's structure and ground state.", "Without a U, r²SCAN can turn an insulating oxide or halide with moments into a metal.", "r²SCAN can give a metal moments that are too large, or that the real one lacks, and can choose the wrong order."], "caution": "The crystal's structure or ground state is in some doubt; see the notes after the results.", "structure": {"cell": {"a": 12.843, "b": 7.557, "c": 7.478, "beta": 121.18}, "sites": [["Rb", "4i", 0.3714, 0, 0.6063], ["Cd", "2a", 0, 0, 0], ["Pd", "2c", 0, 0, 0.5], ["Pd", "4e", 0.25, 0.25, 0], ["F", "4i", 0.0881, 0, 0.355], ["F", "4i", 0.3152, 0, 0.0825], ["F", "8j", 0.1106, 0.2031, 0.683], ["F", "8j", 0.1337, 0.2178, 0.1079]], "relaxed_in": "r²SCAN", "starting_structure": "a calculated one from the Alexandria database"}, "values": {"is_altermagnet": false, "largest_spin_moment_within_a_sphere_μB": 0.94}, "ground_state": {"method": "r²SCAN", "program": "dft", "energy_above_hull_meV_per_atom": 67, "magnetic_order": "antiferromagnetic", "kind_of_order_is_decided_in_this_method": false}, "notes_on_the_results": {"notes": ["In the calculated order, spins are parallel out to 3.78 Å, and opposed in all of the Pd1–Pd2 pairs at 3.93 Å. An element's sites are numbered as they come in the structure. The real crystal's pattern can be another.", "It isn't an altermagnet, since a translation takes one spin's atoms to the other's, which makes the two spins' bands the same at every k-point. None of the orders that were searched is one.", "The remaining notes are on the crystal's structure and ground state.", "The crystal's relaxation began in space group R-3m with 18 atoms in the primitive cell, and didn't keep that symmetry.", "The magnetic order is undecided, since the lowest states are too close to rank with confidence.", "Against the structure on which the magnetic orders were first compared, the lowest one's relaxation strains the crystal by up to 3.6% and shifts atoms by up to 0.10 Å."]}}